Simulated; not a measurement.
{"formula": "CaAuIn4", "space_group": "Pmma", "property": "electric field gradients and quadrupole couplings", "method": {"name": "r²SCAN", "program": "dft", "known_error": "These runs use's own PAW data, which differ from the ground state's."}, "notes": ["The gradients are for atoms at rest. Vzz is the tensor's principal value of largest size. A coupling is the size of eQVzz/h, for the isotope's tabulated quadrupole moment Q (Stone, IAEA, INDC(NDS)-0833, 2021). A site's number counts its element's sites in the structure's order.", "Spin–orbit coupling is left out, which can move the gradients at and beside Au and In. In our tests it moved some heavy elements' by next to nothing, and Bi's in Bi₂Se₃ by over half."], "caution": "Some of these results are doubtful; see the notes after them.", "structure": {"cell": {"a": 7.867, "b": 4.622, "c": 8.299}, "sites": [["Ca", "2e", 0.25, 0, 0.3748], ["Au", "2e", 0.25, 0, 0.7342], ["In", "2a", 0, 0, 0], ["In", "2f", 0.25, 0.5, 0.0805], ["In", "4j", 0.0547, 0.5, 0.6754]], "relaxed_in": "r²SCAN", "starting_structure": "a calculated one from the Alexandria database"}, "values": {"sites": {"Ca": {"Vzz_1e21_V_per_m2": 1.24, "asymmetry": 0.92, "isotope": "43Ca", "quadrupole_coupling_size_MHz": 1.22, "highest_NQR_line_MHz": 0.238}, "Au": {"Vzz_1e21_V_per_m2": 21.1, "asymmetry": 0.69, "Vzz_axis": "along c (towards a neighbouring Ca)", "isotope": "197Au", "quadrupole_coupling_size_MHz": 279, "highest_NQR_line_MHz": 150}, "In1": {"Vzz_1e21_V_per_m2": -1.23, "asymmetry": 0.92, "isotope": "115In", "quadrupole_coupling_size_MHz": 23.0, "highest_NQR_line_MHz": 3.57}, "In2": {"Vzz_1e21_V_per_m2": 6.03, "asymmetry": 0.37, "isotope": "115In", "quadrupole_coupling_size_MHz": 113, "highest_NQR_line_MHz": 18.6}, "In3": {"Vzz_1e21_V_per_m2": 11.1, "asymmetry": 0.06, "isotope": "115In", "quadrupole_coupling_size_MHz": 207, "highest_NQR_line_MHz": 34.5}}}, "ground_state": {"method": "r²SCAN", "program": "dft", "energy_above_hull_meV_per_atom": 94, "magnetic_order": "none"}, "notes_on_the_results": {"notes": ["By Löwdin's projections in the DFT code, Au's d orbitals hold 9.63 electrons, and dxy + dx²−y² − (dxz + dyz)/2 − dz² is −0.04, with z along the axis of Vzz. These counts move charge from anions to cations, so they compare only between sites with like neighbours, and to about 0.03 electron. A positive imbalance makes Vzz more positive, but uneven p orbitals, which aren't counted, often outweigh it.", "The gradient at Au is less sure than the known error says. Those of linear gold(I) were 11 to 38% too small, and those of square-planar gold(III) up to 1.9 mm/s off, most of all where the measured one is near zero.", "At Ca, In1, In2 and In3, a coarser mesh of k-points may change the gradient by up to a quarter, or by 0.04 × 10²¹ V/m² where it is small.", "Where the asymmetry is near 1, Vzz's sign and axis say little.", "The remaining notes are on the crystal's structure and ground state.", "Another structure of this formula, one from Alexandria in space group P2_1/m, lies 74 meV per atom below the crystal."]}, "run_times": {"this_property": ["r²SCAN single point with electric field gradients (12 atoms, 600 k-points): 54 s on 4 vCPUs (Intel Xeon).", "r²SCAN single point with electric field gradients on a coarser k-mesh as a check (12 atoms, 300 k-points): 73 s on 4 vCPUs (Intel Xeon).", "r²SCAN single point (12 atoms, 300 k-points): 18 s on 16 vCPUs (Intel Xeon).", "Together these used 13 vCPU-minutes."]}}